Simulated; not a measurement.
{"formula": "AgCrZrS4", "space_group": "P2", "property": "magnetic ground state among collinear orders", "method": {"name": "r²SCAN", "program": "dft", "known_error": "On insulators without a U in our tests, it told rightly whether a magnet has a net moment or is an antiferromagnet in 124 of 135, missed measured ordered moments by 0.4 μB on average, and gave an order to 9 of 22 that really have none. Its competing phases and elements may have used any of our builds. Put on one zero, their energies agreed within 0.13 meV per atom in nine of ten, but about one magnetic run in fifty ended in another state."}, "notes": ["The moments are spins alone, and a site's is that within a sphere whose radius is about 0.4 of its atom's shortest bond.", "A label such as Cr1 counts that element's sites, in the structure's order."], "caution": "Some of these results are doubtful; see the notes after them.", "values": {"magnetic_order": "antiferromagnetic", "kind_of_order_is_decided_in_this_method": true, "net_moment_μB_per_formula_unit": 0.0, "site_moments_μB": {"Cr1": [2.74, -2.74], "Cr2": [2.74, -2.74], "S2": [0.04, -0.04], "S3": [0.04, -0.04]}, "list_of_orders": [{"order": "the ground state's order (spins opposed in none of the Cr1–Cr2 pairs at 3.60 Å, all at 6.18 Å and all of the Cr1–Cr1 pairs at 6.52 Å)", "energy_meV_per_magnetic_atom": -2.7}, {"order": "spins opposed in none of the Cr1–Cr2 pairs at 3.60 Å, all at 6.18 Å and none of the Cr1–Cr1 pairs at 6.52 Å", "energy_meV_per_magnetic_atom": -2.2}, {"order": "parallel spins", "energy_meV_per_magnetic_atom": 0}, {"order": "spins opposed in all of the Cr1–Cr2 pairs at 3.60 Å, none at 6.18 Å and none of the Cr1–Cr1 pairs at 6.52 Å", "energy_meV_per_magnetic_atom": 15.1}]}, "structure": {"cell": {"a": 6.195, "b": 7.175, "c": 6.522, "beta": 95.22}, "sites": [["Ag", "1a", 0, 0, 0], ["Ag", "1a", 0, 0.4361, 0], ["Cr", "1b", 0, 0.0223, 0.5], ["Cr", "1d", 0.5, 0.2767, 0.5], ["Zr", "1b", 0, 0.5117, 0.5], ["Zr", "1d", 0.5, 0.7869, 0.5], ["S", "2e", 0.1789, 0.7804, 0.7224], ["S", "2e", 0.1982, 0.2585, 0.7137], ["S", "2e", 0.3048, 0.0393, 0.2905], ["S", "2e", 0.3225, 0.517, 0.2795]], "relaxed_in": "r²SCAN", "starting_structure": "a calculated one from the Alexandria database"}, "ground_state": {"method": "r²SCAN", "program": "dft", "energy_above_hull_meV_per_atom": 28}, "notes_on_the_results": {"notes": ["By their coarse meshes of k-points, the list's energies can be several meV off.", "Another structure of this formula, one from the Materials Project in space group Imma, lies 22 meV per atom below the crystal.", "Spins are parallel out to 3.60 Å, and opposed in all of the Cr1–Cr2 pairs at 6.18 Å and in none of the Cr1–Cr1 pairs at 6.20 Å. The spins form (011) layers 1.2 to 3.6 Å apart, two up and two down.", "This is the lowest state found from 13 collinear starts. The list's distances and energies, per Cr, are from rougher runs with fewer k-points, on the structure relaxed from parallel spins. With the full k-points, and relaxed only where that promised a gain, this state lies 2.2 meV per Cr below parallel spins. Relaxing this order promised next to no gain, so its structure is the one to which the parallel start relaxed. The list leaves out further states, from 0.0 up.", "Without a U, the gap in r²SCAN of a compound with moments on an open d shell can be several times too narrow."]}}